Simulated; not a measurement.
{"material": "MgS₀.₇₅Se₀.₁₂₅Te₀.₁₂₅/Al₀.₃₁₂₅Ga₀.₆₈₇₅As on Ge(110)", "family": "junctions between semiconductors of different families", "design": {"substrate": "Ge", "face": "110", "first": "MgS0.75Se0.125Te0.125", "second": "Al0.3125Ga0.6875As"}, "junction": "MgS₀.₇₅Se₀.₁₂₅Te₀.₁₂₅/Al₀.₃₁₂₅Ga₀.₆₈₇₅As on Ge(110)", "substrate": "Ge", "face": "110", "method": "VASP. Each layer is strained to the substrate's lattice and relaxed in r²SCAN+rVV10. Its band edges are HSE06's, plus the shift that spin–orbit coupling gives the valence edge in r²SCAN. A superlattice of the two, relaxed in r²SCAN, lines them up. An alloy's conduction edge is the centre of its lowest unfolded valley. Its valence edge comes from the centre of its cell's three top levels, split again by the standard three-band formula, with its parents' calculated splitting under this strain and the cell's own strength of spin–orbit coupling.", "check_against_measurements": {"summary": "Against 14 measured junctions between families, the barrier for holes missed by 0.38 eV on average and by up to 0.75. Ten have germanium or its tin alloy as one side, six of them from one laboratory, and all ten steps came out too large in size. Only two join a III–V to a II–VI, and both came out about 0.2 eV too small. The other two, with silicon and copper chloride, came out 0.6 eV too small, and silicon-rich layers were left out of these rules after that was seen. Ten were measured on (001), where the offset depends on the interface's make-up, and all were calculated on (110). Barriers for electrons missed by 0.34 on average, their changes were no better than predicting none, and the gaps weren't scored.", "properties": {"barrier for holes": {"bar": "missed, with values 0.38 eV off on average against a bar of 0.34, though its error in a change is 0.17 where predicting no change has 0.49", "least_change_taken_as_resolved": "0.65 eV"}}, "failed": {"barrier for electrons": "an error in a change of 0.34 eV, against a bar of 0.17 and 0.33 for predicting no change"}}, "limits": "The atoms are at rest and the interfaces abrupt. Each layer is taken as coherent and uniform, whether or not it could be grown so. This method's gaps are mostly too small, by up to about 0.3 eV in cubic III–V compounds, 0.5 in cubic II–VI ones and 0.9 in ZnO, so it can close a narrow gap that is really open. Real interfaces between families mix and dope each other, which is left out. Against the centre of the top levels in cells of 256 atoms, in r²SCAN without spin–orbit coupling, an alloy's valence edge was mostly within 0.04 eV, but up to 0.12 too low in alloys of very unlike anions, whose highest, partly localised level lay up to 0.18 above it. The small cell also mixes the valleys, so the conduction edge can lie 0.3 eV above the cell's lowest level, and is then uncertain by about 0.1.", "definition": "A barrier is the step in energy that a carrier meets in passing from the first layer into the second, as the mean of the superlattice's two interfaces. For electrons it is the second layer's conduction edge less the first's, and for holes the first layer's valence edge less the second's.", "barriers_eV": {"HSE06": {"electrons": -0.141, "holes": -1.424}, "HSE06 with spin–orbit coupling": {"electrons": -0.141, "holes": -1.417}}, "alignment_as_calculated": "of type I, with both carriers in the second layer, though its smaller barrier is near enough to zero for the method's error to change the type", "first_layer": {"material": "MgS0.75Se0.125Te0.125", "cell": "one special quasirandom structure of 32 atoms", "unstrained_a_by_Vegards_law_A": 5.783, "mean_strain_in_plane_percent": -2.3, "strain_along_growth_axis_percent": 2.25, "mean_tensile_stress_in_plane_GPa": -1.9, "mean_bond_lengths_A": {"Mg–S": 2.446, "Mg–Se": 2.542, "Mg–Te": 2.697}, "band_gap_eV": {"HSE06": 3.388, "HSE06 with spin–orbit coupling": 3.278}, "HSE06_valleys_above_conduction_edge_eV": {"Γ": [0.0], "X": [0.33, 0.33, 0.22], "Δ": [0.53, 0.53, 0.43], "L": [1.72, 1.73, 1.47, 1.49]}, "splitting_of_top_two_valence_bands_from_its_parents_under_this_strain_eV": 0.152, "small_cells_own_highest_level_above_the_valence_edge_eV": 0.142, "structure_before_relaxing": {"cell_A": [[7.99, 0.0, 0.0], [0.0, 11.3, 0.0], [0.0, 0.0, 8.293]], "symbols": ["Mg", "S", "Mg", "S", "Mg", "S", "Mg", "Se", "Mg", "S", "Mg", "S", "Mg", "S", "Mg", "S", "Mg", "S", "Mg", "S", "Mg", "Te", "Mg", "Te", "Mg", "S", "Mg", "S", "Mg", "Se", "Mg", "S"], "positions_A": [[0.0, 0.0, 1.037], [0.0, 1.412, 3.11], [1.998, 2.825, 3.11], [1.998, 4.238, 1.037], [0.0, 0.0, 5.183], [0.0, 1.412, 7.257], [1.998, 2.825, 7.257], [1.998, 4.238, 5.183], [0.0, 5.65, 1.037], [0.0, 7.062, 3.11], [1.998, 8.475, 3.11], [1.998, 9.888, 1.037], [0.0, 5.65, 5.183], [0.0, 7.062, 7.257], [1.998, 8.475, 7.257], [1.998, 9.888, 5.183], [3.995, 0.0, 1.037], [3.995, 1.412, 3.11], [5.993, 2.825, 3.11], [5.993, 4.238, 1.037], [3.995, 0.0, 5.183], [3.995, 1.412, 7.257], [5.993, 2.825, 7.257], [5.993, 4.238, 5.183], [3.995, 5.65, 1.037], [3.995, 7.062, 3.11], [5.993, 8.475, 3.11], [5.993, 9.888, 1.037], [3.995, 5.65, 5.183], [3.995, 7.062, 7.257], [5.993, 8.475, 7.257], [5.993, 9.888, 5.183]]}, "structure_after_relaxing": {"cell_A": [[7.99, 0.0, 0.0], [0.0, 11.3, 0.0], [0.0, 0.0, 8.363]], "symbols": ["Mg", "S", "Mg", "S", "Mg", "S", "Mg", "Se", "Mg", "S", "Mg", "S", "Mg", "S", "Mg", "S", "Mg", "S", "Mg", "S", "Mg", "Te", "Mg", "Te", "Mg", "S", "Mg", "S", "Mg", "Se", "Mg", "S"], "positions_A": [[0.003, -0.031, 1.053], [0.014, 1.314, 3.092], [1.97, 2.784, 3.046], [1.954, 4.256, 1.075], [-0.004, 0.033, 5.207], [0.03, 1.304, 7.35], [1.833, 2.953, 7.37], [1.955, 4.234, 5.169], [0.002, 5.734, 1.069], [0.034, 7.093, 3.099], [1.992, 8.501, 3.112], [1.949, 9.827, 1.087], [0.1, 5.945, 5.237], [0.02, 7.129, 7.376], [1.947, 8.622, 7.332], [1.95, 9.831, 5.177], [3.993, -0.199, 1.213], [3.962, 1.33, 3.092], [5.995, 2.683, 2.966], [6.031, 4.267, 1.104], [3.998, -0.137, 5.039], [3.97, 1.297, 7.339], [6.161, 2.846, 7.511], [6.023, 4.226, 5.195], [3.991, 5.626, 1.106], [3.991, 7.112, 3.083], [6.036, 8.46, 3.145], [6.041, 9.808, 1.098], [3.884, 5.847, 5.169], [3.974, 7.11, 7.371], [6.045, 8.573, 7.33], [6.041, 9.824, 5.189]]}}, "second_layer": {"material": "Al0.3125Ga0.6875As", "cell": "one special quasirandom structure of 32 atoms", "unstrained_a_by_Vegards_law_A": 5.656, "mean_strain_in_plane_percent": -0.11, "strain_along_growth_axis_percent": 0.04, "mean_tensile_stress_in_plane_GPa": -0.2, "mean_bond_lengths_A": {"Al–As": 2.447, "Ga–As": 2.448}, "band_gap_eV": {"HSE06": 1.822, "HSE06 with spin–orbit coupling": 1.719}, "HSE06_valleys_above_conduction_edge_eV": {"Γ": [0.0], "X": [0.22, 0.22, 0.21], "L": [0.26, 0.23, 0.22, 0.21], "Δ": [0.25, 0.25, 0.24]}, "splitting_of_top_two_valence_bands_from_its_parents_under_this_strain_eV": 0.009, "small_cells_own_highest_level_above_the_valence_edge_eV": -0.002, "structure_before_relaxing": {"cell_A": [[7.99, 0.0, 0.0], [0.0, 11.3, 0.0], [0.0, 0.0, 8.004]], "symbols": ["Al", "As", "Ga", "As", "Al", "As", "Al", "As", "Ga", "As", "Al", "As", "Ga", "As", "Ga", "As", "Al", "As", "Ga", "As", "Ga", "As", "Ga", "As", "Ga", "As", "Ga", "As", "Ga", "As", "Ga", "As"], "positions_A": [[0.0, 0.0, 1.0], [0.0, 1.412, 3.001], [1.998, 2.825, 3.001], [1.998, 4.238, 1.0], [0.0, 0.0, 5.002], [0.0, 1.412, 7.003], [1.998, 2.825, 7.003], [1.998, 4.238, 5.002], [0.0, 5.65, 1.0], [0.0, 7.062, 3.001], [1.998, 8.475, 3.001], [1.998, 9.888, 1.0], [0.0, 5.65, 5.002], [0.0, 7.062, 7.003], [1.998, 8.475, 7.003], [1.998, 9.888, 5.002], [3.995, 0.0, 1.0], [3.995, 1.412, 3.001], [5.993, 2.825, 3.001], [5.993, 4.238, 1.0], [3.995, 0.0, 5.002], [3.995, 1.412, 7.003], [5.993, 2.825, 7.003], [5.993, 4.238, 5.002], [3.995, 5.65, 1.0], [3.995, 7.062, 3.001], [5.993, 8.475, 3.001], [5.993, 9.888, 1.0], [3.995, 5.65, 5.002], [3.995, 7.062, 7.003], [5.993, 8.475, 7.003], [5.993, 9.888, 5.002]]}, "structure_after_relaxing": {"cell_A": [[7.99, 0.0, 0.0], [0.0, 11.3, 0.0], [0.0, 0.0, 8.002]], "symbols": ["Al", "As", "Ga", "As", "Al", "As", "Al", "As", "Ga", "As", "Al", "As", "Ga", "As", "Ga", "As", "Al", "As", "Ga", "As", "Ga", "As", "Ga", "As", "Ga", "As", "Ga", "As", "Ga", "As", "Ga", "As"], "positions_A": [[-0.001, 0.001, 0.998], [0.0, 1.411, 3.001], [1.998, 2.831, 3.002], [1.999, 4.238, 0.999], [-0.0, 0.005, 5.004], [0.0, 1.414, 7.003], [1.997, 2.828, 7.0], [1.998, 4.24, 5.003], [-0.001, 5.65, 1.003], [0.001, 7.063, 3.002], [1.999, 8.474, 3.0], [1.997, 9.888, 1.001], [-0.001, 5.65, 4.999], [-0.001, 7.06, 7.001], [1.999, 8.473, 7.001], [1.996, 9.887, 5.0], [3.996, -0.003, 0.998], [3.995, 1.411, 2.999], [5.993, 2.829, 3.003], [5.992, 4.237, 1.0], [3.997, 0.0, 5.002], [3.994, 1.413, 7.003], [5.992, 2.827, 7.001], [5.992, 4.239, 5.003], [3.996, 5.651, 1.002], [3.995, 7.061, 3.001], [5.991, 8.47, 3.001], [5.993, 9.887, 1.002], [3.996, 5.65, 4.999], [3.995, 7.059, 7.002], [5.991, 8.472, 7.002], [5.995, 9.886, 5.0]]}}, "superlattice_before_relaxing": {"cell_A": [[7.99, 0.0, 0.0], [0.0, 11.3, 0.0], [0.0, 0.0, 32.729]], "symbols": ["Mg", "S", "Mg", "S", "Mg", "S", "Mg", "Se", "Mg", "S", "Mg", "S", "Mg", "S", "Mg", "S", "Mg", "S", "Mg", "S", "Mg", "Te", "Mg", "Te", "Mg", "S", "Mg", "S", "Mg", "Se", "Mg", "S", "Mg", "S", "Mg", "S", "Mg", "S", "Mg", "Se", "Mg", "S", "Mg", "S", "Mg", "S", "Mg", "S", "Mg", "S", "Mg", "S", "Mg", "Te", "Mg", "Te", "Mg", "S", "Mg", "S", "Mg", "Se", "Mg", "S", "Al", "As", "Ga", "As", "Al", "As", "Al", "As", "Ga", "As", "Al", "As", "Ga", "As", "Ga", "As", "Al", "As", "Ga", "As", "Ga", "As", "Ga", "As", "Ga", "As", "Ga", "As", "Ga", "As", "Ga", "As", "Al", "As", "Ga", "As", "Al", "As", "Al", "As", "Ga", "As", "Al", "As", "Ga", "As", "Ga", "As", "Al", "As", "Ga", "As", "Ga", "As", "Ga", "As", "Ga", "As", "Ga", "As", "Ga", "As", "Ga", "As"], "positions_A": [[0.003, 11.269, 1.053], [0.014, 1.314, 3.092], [1.97, 2.784, 3.046], [1.954, 4.256, 1.075], [7.986, 0.033, 5.207], [0.03, 1.304, 7.35], [1.833, 2.953, 7.37], [1.955, 4.234, 5.169], [0.002, 5.734, 1.069], [0.034, 7.093, 3.099], [1.992, 8.501, 3.112], [1.949, 9.827, 1.087], [0.1, 5.945, 5.237], [0.02, 7.129, 7.376], [1.947, 8.622, 7.332], [1.95, 9.831, 5.177], [3.993, 11.101, 1.213], [3.962, 1.33, 3.092], [5.995, 2.683, 2.966], [6.031, 4.267, 1.104], [3.998, 11.163, 5.039], [3.97, 1.297, 7.339], [6.161, 2.846, 7.511], [6.023, 4.226, 5.195], [3.991, 5.626, 1.106], [3.991, 7.112, 3.083], [6.036, 8.46, 3.145], [6.041, 9.808, 1.098], [3.884, 5.847, 5.169], [3.974, 7.11, 7.371], [6.045, 8.573, 7.33], [6.041, 9.824, 5.189], [0.003, 11.269, 9.415], [0.014, 1.314, 11.455], [1.97, 2.784, 11.409], [1.954, 4.256, 9.438], [7.986, 0.033, 13.57], [0.03, 1.304, 15.713], [1.833, 2.953, 15.733], [1.955, 4.234, 13.532], [0.002, 5.734, 9.432], [0.034, 7.093, 11.462], [1.992, 8.501, 11.474], [1.949, 9.827, 9.45], [0.1, 5.945, 13.6], [0.02, 7.129, 15.739], [1.947, 8.622, 15.694], [1.95, 9.831, 13.539], [3.993, 11.101, 9.576], [3.962, 1.33, 11.455], [5.995, 2.683, 11.329], [6.031, 4.267, 9.466], [3.998, 11.163, 13.402], [3.97, 1.297, 15.701], [6.161, 2.846, 15.874], [6.023, 4.226, 13.557], [3.991, 5.626, 9.468], [3.991, 7.112, 11.446], [6.036, 8.46, 11.507], [6.041, 9.808, 9.46], [3.884, 5.847, 13.532], [3.974, 7.11, 15.734], [6.045, 8.573, 15.693], [6.041, 9.824, 13.552], [7.989, 0.001, 17.724], [0.0, 1.411, 19.726], [1.998, 2.831, 19.728], [1.999, 4.238, 17.724], [7.99, 0.005, 21.729], [0.0, 1.414, 23.728], [1.997, 2.828, 23.725], [1.998, 4.24, 21.728], [7.989, 5.65, 17.728], [0.001, 7.063, 19.727], [1.999, 8.474, 19.725], [1.997, 9.888, 17.726], [7.989, 5.65, 21.725], [7.99, 7.06, 23.726], [1.999, 8.473, 23.726], [1.996, 9.887, 21.725], [3.996, 11.297, 17.723], [3.995, 1.411, 19.724], [5.993, 2.829, 19.728], [5.992, 4.237, 17.725], [3.997, 0.0, 21.728], [3.994, 1.413, 23.729], [5.992, 2.827, 23.726], [5.992, 4.239, 21.728], [3.996, 5.651, 17.728], [3.995, 7.061, 19.726], [5.991, 8.47, 19.726], [5.993, 9.887, 17.727], [3.996, 5.65, 21.724], [3.995, 7.059, 23.727], [5.991, 8.472, 23.727], [5.995, 9.886, 21.725], [7.989, 0.001, 25.726], [0.0, 1.411, 27.728], [1.998, 2.831, 27.73], [1.999, 4.238, 25.726], [7.99, 0.005, 29.731], [0.0, 1.414, 31.73], [1.997, 2.828, 31.728], [1.998, 4.24, 29.73], [7.989, 5.65, 25.73], [0.001, 7.063, 27.729], [1.999, 8.474, 27.727], [1.997, 9.888, 25.729], [7.989, 5.65, 29.727], [7.99, 7.06, 31.728], [1.999, 8.473, 31.728], [1.996, 9.887, 29.727], [3.996, 11.297, 25.725], [3.995, 1.411, 27.726], [5.993, 2.829, 27.73], [5.992, 4.237, 25.727], [3.997, 0.0, 29.73], [3.994, 1.413, 31.731], [5.992, 2.827, 31.728], [5.992, 4.239, 29.73], [3.996, 5.651, 25.73], [3.995, 7.061, 27.728], [5.991, 8.47, 27.728], [5.993, 9.887, 25.729], [3.996, 5.65, 29.726], [3.995, 7.059, 31.729], [5.991, 8.472, 31.729], [5.995, 9.886, 29.728]]}, "superlattice_after_relaxing": {"cell_A": [[7.99, 0.0, 0.0], [0.0, 11.3, 0.0], [0.0, 0.0, 32.729]], "symbols": ["Mg", "S", "Mg", "S", "Mg", "S", "Mg", "Se", "Mg", "S", "Mg", "S", "Mg", "S", "Mg", "S", "Mg", "S", "Mg", "S", "Mg", "Te", "Mg", "Te", "Mg", "S", "Mg", "S", "Mg", "Se", "Mg", "S", "Mg", "S", "Mg", "S", "Mg", "S", "Mg", "Se", "Mg", "S", "Mg", "S", "Mg", "S", "Mg", "S", "Mg", "S", "Mg", "S", "Mg", "Te", "Mg", "Te", "Mg", "S", "Mg", "S", "Mg", "Se", "Mg", "S", "Al", "As", "Ga", "As", "Al", "As", "Al", "As", "Ga", "As", "Al", "As", "Ga", "As", "Ga", "As", "Al", "As", "Ga", "As", "Ga", "As", "Ga", "As", "Ga", "As", "Ga", "As", "Ga", "As", "Ga", "As", "Al", "As", "Ga", "As", "Al", "As", "Al", "As", "Ga", "As", "Al", "As", "Ga", "As", "Ga", "As", "Al", "As", "Ga", "As", "Ga", "As", "Ga", "As", "Ga", "As", "Ga", "As", "Ga", "As", "Ga", "As"], "positions_A": [[0.006, 11.159, 1.055], [0.028, 1.155, 3.124], [1.994, 2.595, 3.05], [2.006, 4.089, 1.067], [7.989, -0.117, 5.215], [0.03, 1.179, 7.331], [1.845, 2.81, 7.32], [1.962, 4.107, 5.126], [-0.007, 5.527, 1.12], [0.023, 6.981, 3.086], [1.98, 8.394, 3.048], [1.998, 9.753, 1.009], [0.095, 5.806, 5.206], [0.017, 6.984, 7.343], [1.948, 8.465, 7.285], [1.945, 9.683, 5.14], [3.996, 11.149, 1.002], [3.972, 1.156, 3.055], [6.0, 2.492, 2.883], [5.987, 4.096, 1.026], [4.0, 10.989, 4.996], [3.972, 1.152, 7.281], [6.153, 2.713, 7.427], [6.028, 4.078, 5.094], [4.005, 5.549, 1.126], [3.978, 7.01, 3.097], [6.016, 8.352, 3.078], [5.998, 9.745, 1.041], [3.899, 5.712, 5.147], [3.985, 6.971, 7.344], [6.049, 8.439, 7.28], [6.049, 9.679, 5.146], [0.016, 11.134, 9.384], [0.022, 1.172, 11.424], [1.98, 2.632, 11.342], [1.962, 4.115, 9.383], [7.985, -0.127, 13.525], [0.031, 1.179, 15.691], [1.819, 2.874, 15.636], [1.959, 4.111, 13.427], [0.008, 5.587, 9.392], [0.014, 6.948, 11.424], [1.966, 8.352, 11.417], [1.95, 9.682, 9.396], [0.093, 5.798, 13.57], [0.015, 7.013, 15.719], [1.937, 8.525, 15.656], [1.943, 9.686, 13.472], [3.989, 10.96, 9.521], [3.968, 1.176, 11.413], [6.0, 2.53, 11.246], [6.029, 4.124, 9.393], [3.994, 10.993, 13.354], [3.964, 1.225, 15.615], [6.17, 2.753, 15.814], [6.03, 4.076, 13.466], [3.989, 5.493, 9.439], [3.982, 6.984, 11.407], [6.025, 8.328, 11.424], [6.046, 9.686, 9.397], [3.9, 5.702, 13.482], [3.978, 7.014, 15.675], [6.052, 8.489, 15.631], [6.041, 9.686, 13.464], [7.995, 0.076, 17.763], [-0.005, 1.57, 19.713], [1.987, 2.996, 19.752], [1.968, 4.363, 17.722], [7.988, 0.159, 21.735], [0.0, 1.555, 23.752], [1.995, 2.973, 23.779], [2.0, 4.378, 21.775], [7.993, 5.779, 17.83], [-0.001, 7.222, 19.788], [1.988, 8.626, 19.788], [1.966, 9.965, 17.781], [7.988, 5.781, 21.768], [7.99, 7.208, 23.764], [1.997, 8.626, 23.777], [1.997, 10.043, 21.78], [3.986, 11.273, 17.909], [3.995, 1.578, 19.756], [5.998, 3.004, 19.78], [6.013, 4.38, 17.765], [3.996, 0.165, 21.768], [3.992, 1.559, 23.78], [5.991, 2.969, 23.79], [5.988, 4.38, 21.796], [3.985, 5.71, 17.823], [3.992, 7.218, 19.751], [5.999, 8.627, 19.769], [6.016, 9.971, 17.744], [3.995, 5.798, 21.755], [3.994, 7.208, 23.762], [5.991, 8.624, 23.773], [5.991, 10.041, 21.771], [7.99, 0.147, 25.758], [0.001, 1.548, 27.767], [1.997, 2.974, 27.798], [1.997, 4.382, 25.786], [7.995, 0.171, 29.793], [0.01, 1.521, 31.814], [1.998, 2.917, 31.775], [1.998, 4.385, 29.811], [7.989, 5.799, 25.771], [0.003, 7.209, 27.771], [1.998, 8.624, 27.787], [1.995, 10.033, 25.785], [7.993, 5.806, 29.772], [7.989, 7.126, 31.816], [1.997, 8.502, 31.702], [1.994, 10.037, 29.796], [3.996, 11.437, 25.768], [3.994, 1.552, 27.764], [5.993, 2.967, 27.786], [5.993, 4.383, 25.786], [3.994, 0.162, 29.777], [3.987, 1.522, 31.793], [5.992, 2.881, 31.692], [5.993, 4.394, 29.779], [3.996, 5.797, 25.768], [3.993, 7.209, 27.768], [5.993, 8.618, 27.791], [5.995, 10.032, 25.784], [3.993, 5.807, 29.771], [3.997, 7.13, 31.815], [5.994, 8.51, 31.709], [5.998, 10.044, 29.8]]}, "run_times": ["r²SCAN+rVV10 relaxation of a strained layer in VASP, 2 runs (32 atoms): 751 to 3,041 s each on 16 vCPUs (AMD EPYC, Intel Xeon).", "r²SCAN and HSE06 levels of a strained layer in VASP, 2 runs (32 atoms): 811 to 1,560 s each on 16 vCPUs (Intel Xeon).", "r²SCAN levels of a strained layer, without and with spin–orbit coupling, in VASP, 2 runs (32 atoms): 605 to 655 s each on 16 vCPUs (AMD EPYC).", "r²SCAN relaxation of the superlattice in VASP (128 atoms): 5,827 s on 60 vCPUs (AMD EPYC)."]}